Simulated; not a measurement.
{"film": "amorphous In–Zn oxide (In:Zn = 1:5)", "defect": "one added H", "method": "Plane-wave PAW DFT in VASP 6.6.1, with the potentials In_d, Ga_d_GW, Zn, O and H, at 450 eV, in a periodic amorphous cell of about 72 metal atoms, made self-consistent at the one k-point (¼, ¼, ¼). Each run begins with a rough one in PBEsol, which in a charged cell gives a BRMIX warning, as it starts from neutral atoms. Every run is a single point at a structure that r²SCAN relaxed in our DFT code, in a cell that a learned potential had quenched. A defect's structure is a minimum from a search about one site. It needn't be the lowest there, nor its charge the stable one. The cell has one defect for about 100 O, and a uniform background cancels any charge. Its O are matched to the perfect film's by the least movement, which also names any vacant site, and a distance from the defect is from the nearest of that site and its H. r²SCAN and LAK are meta-GGAs, and HSE06 is a screened hybrid. A shift is a core electron's binding energy, as XPS sees it, less its element's mean in the perfect cell. An initial-state shift has no hole, and is that of the depth of r²SCAN's 1s level, for the metals too. A shift with the hole comes from the cost in total energy of taking an electron from one atom's O 1s, In 3d, Ga 2p or Zn 2p shell and out of the cell, while the valence electrons relax, without spin, and the atoms and the other core electrons are held. That cost less the 1s level's depth is set against its mean over eight O, or two atoms of that metal, drawn at random from the perfect cell, and the difference is added to the initial-state shift. A defect's cell is aligned with the perfect one on the levels of the half of the atoms that lie furthest from the defect. The atoms described are any hydroxyl's O, the nearest metal to any H on metal and, where electrons are trapped, the nearby metal or pair of metals whose spheres gain most s electrons in r²SCAN. Beside an H, those must also match the metals that hold the electrons in our DFT code. If that leaves no O or no metal, the most changed one is added, which is that within 4 Å whose 1s level the defect moves most, up or down. In, Ga and Zn count as bonded to O within 2.65, 2.35 and 2.5 Å, and to H within 2.45, 2.2 and 2.25, and H to O within 1.3.", "film's_making": "The film is modelled by 6 cubic, periodic and stoichiometric cells of 150 atoms, with no surface and no hydrogen of their own. A learned potential cooled each from a melt, at 30 K/ps from 1,900 to 700 K, at no pressure. Most compositions were cooled more slowly, but those like this one then tend to crystallise. 2 more of this film's cells were dropped for beginning to crystallise. r²SCAN relaxed the cells to zero pressure, though a cube keeps a shear stress of about 1 GPa, and aged them: it put a vacancy (neutral, and +2) or a proton at each O, or a hydride beside each metal atom, relaxed, undid that and relaxed again, and kept any form that was over 0.04 eV lower with no O–O or metal–metal bond. A wider search can still find lower ones. A sputtered or ALD film isn't made so, and its structure may differ.", "known_errors": "An initial-state shift can have the wrong sign beside a defect: in our first 450 or so defects, r²SCAN's hole added 0.4 to 1.0 eV at a hydroxyl, and took 0.3 to 1.0 eV from a metal with trapped electrons, 0.2 ± 0.1 from a hydride's metal and 0.1 ± 0.2 from an O beside a vacancy. Beside a charged defect that was alone, with no free carriers, the shifts would be roughly 0.2 eV higher for each positive charge and lower for each negative one, which can be 100% of them, and that isn't added. The few drawn atoms leave the zero of the shifts with a hole unsure by about 0.04 eV, or 8% of a shift of 0.5 eV. In five defects' cells, a cutoff of 600 eV or four k-points moved r²SCAN's shifts by at most 0.01 eV, or 2% of their mean size. Between gases, such shifts were within about 5% of those of PySCF with all electrons, though each metal had only two or three gases. No larger cell was tried, and no second code has repeated a film.", "lab_check": "Against hydroxyls' measured O 1s shifts in eight crystalline hydroxides and oxyhydroxides, r²SCAN's were 14% (0.16 eV) off on average, mostly too small, which passes our bar of 25%. LAK's and HSE06's were 12% off. In amorphous InGaZnO₄, ZnGa₂O₄ and ZnAl₂O₄, seven separations of O 1s from a metal's line, less the same in that metal's own oxide, were 92% (0.23 eV) off in r²SCAN, which misses that bar, though the sources themselves scatter by 0.1 to 0.3 eV. The shifts of metal–metal bonds in GaSe and InSe had the right sign and were 33% too small, but are too few for a test. No shift at a vacancy or a hydride was checked.", "series": "XPS shifts: added H atoms in amorphous In–Zn oxide (In:Zn = 1:5)", "cell": {"name": "cell 5, site 104", "atoms_with_no_defect": "In12 Zn60 O78", "side_Å": 12.18, "film's_density_g/cm³": 5.92}, "charge": "−1", "hydrogen_is": "a hydroxyl", "atoms_within_4_Å_of_the_defect_or_described_below,_by_their_numbers_in_this_cell,_xyz_in_Å": "H 150: 0.00 0.00 0.00; O 90: 0.88 -0.21 -0.36; O 104: -1.00 0.15 1.94; Zn 37: 1.74 -0.40 1.55; Zn 58: 0.45 -0.69 -2.26; Zn 29: 1.89 1.58 -0.79; O 100: -1.33 0.04 -2.30; O 119: -1.15 2.50 -0.22; Zn 60: -2.35 1.09 -0.98; O 142: 1.74 1.81 1.18; In 8: -0.30 2.20 1.81; O 115: -2.97 -0.35 0.16; Zn 17: 0.66 -2.91 -0.33; O 126: -1.43 -2.63 -0.57; O 111: 1.46 -2.49 1.35; In 0: -1.95 -2.11 1.38; Zn 21: -2.17 -1.78 -2.18; O 76: 1.00 -2.61 -2.30; O 129: 1.21 2.28 -2.56; Zn 16: -0.23 -0.68 3.57; Zn 14: -0.41 3.15 -1.88; In 10: -3.19 0.62 2.06; O 135: 1.67 -0.38 3.54; In 7: -4.06 2.82 -2.19", "about_this_form": ["In r²SCAN this form's highest filled level lies over the conduction edge or within 0.3 eV of it, so in a larger cell the band may take its electrons.", "Its H is bonded as at charge +1, and metals nearby trap the two further electrons. Except in Ga-rich films with no In, such forms nearly always lie over their site's form at +1 in HSE06, even with the Fermi level at the conduction edge."], "atoms": [{"line": "O 1s of atom 90", "is": "a hydroxyl's O", "neighbours_(and_how_many_O_each_metal_has)": "Zn at 2.01 Å (4 O), Zn at 2.10 Å (5 O), Zn at 2.11 Å (4 O); H at 0.974 Å", "from_the_defect_Å": 0.97, "in_the_perfect_film": "Zn at 1.96 Å (4 O), Zn at 1.96 Å (4 O), Zn at 2.00 Å (4 O), Zn at 2.08 Å (5 O)", "moved_from_there_Å": 0.18, "initial-state_shift_in_r²SCAN_eV": 0.99, "of_which_the_change_from_the_perfect_film_eV": 1.11, "shift_with_the_hole_eV": {"r²SCAN": 1.73, "LAK": 1.88, "HSE06": 1.78}}, {"line": "In 3d of atom 7", "is": "a metal with a share of the trapped electrons", "neighbours": "O at 2.03, 2.26, 2.27 and 2.37 Å; nearest metal Zn at 2.72 Å", "from_the_defect_Å": 5.41, "in_the_perfect_film": "O at 1.98, 2.05, 2.13 and 2.14 Å; nearest metal Zn at 3.18 Å", "moved_from_there_Å": 0.38, "s_electrons_gained_in_r²SCAN": 0.1, "initial-state_shift_in_r²SCAN_eV": 0.0, "of_which_the_change_from_the_perfect_film_eV": -0.24, "shift_with_the_hole_eV": {"r²SCAN": -0.75, "LAK": -0.8, "HSE06": -0.92}}, {"line": "Zn 2p of atom 60", "is": "a metal with a share of the trapped electrons", "neighbours": "O at 1.94, 1.98 and 1.99 Å; nearest metal In at 2.72 Å", "from_the_defect_Å": 2.77, "in_the_perfect_film": "O at 1.99, 1.99, 2.02, 2.08 and 2.21 Å; nearest metal Zn at 2.81 Å", "moved_from_there_Å": 1.53, "s_electrons_gained_in_r²SCAN": 0.1, "initial-state_shift_in_r²SCAN_eV": 0.56, "of_which_the_change_from_the_perfect_film_eV": 0.99, "shift_with_the_hole_eV": {"r²SCAN": -0.28, "LAK": -0.4, "HSE06": -0.4}}], "other_atoms_within_4_Å": {"columns": "the atom (and its neighbours), its distance from the defect in Å, its initial-state shift in r²SCAN, and the change in that from the perfect film, in eV", "rows": ["O 104 (In3Zn, was In2Zn2) 2.19 -0.20 -0.02", "Zn 37 (5 O, was 4 O) 2.36 -0.06 0.01", "Zn 58 (4 O) 2.41 0.11 0.27", "Zn 29 (4 O) 2.59 0.44 0.43", "O 100 (Zn4) 2.65 0.04 0.13", "O 119 (In2Zn2) 2.76 0.27 0.21", "O 142 (InZn3, was InZn2) 2.78 0.21 0.29", "In 8 (6 O) 2.86 -0.03 0.09", "O 115 (In2Zn2) 3.00 -0.16 0.04", "Zn 17 (4 O) 3.01 0.02 0.00", "O 126 (InZn3) 3.05 0.05 -0.03", "O 111 (Zn4) 3.19 0.03 -0.03", "In 0 (6 O, was 5 O) 3.19 0.26 0.00", "Zn 21 (4 O) 3.56 0.12 0.04", "O 76 (Zn4) 3.62 -0.04 -0.03", "O 129 (Zn4) 3.64 0.31 0.11", "Zn 16 (4 O) 3.64 -0.32 -0.02", "Zn 14 (4 O) 3.69 0.34 -0.08", "In 10 (6 O) 3.85 -0.39 0.03", "O 135 (Zn4) 3.93 -0.49 -0.08"]}, "initial-state_shifts_in_r²SCAN_of_the_cell's_77_O_other_than_a_hydroxyl's": {"mean_change_from_the_perfect_film_of_the_10_within_4_Å_eV": 0.06, "greatest_eV": {"here": 0.61, "at_the_same_sites_in_the_perfect_film": 0.9}, "number_over_+0.8_eV": {"here": 0, "at_the_same_sites_in_the_perfect_film": 1}}, "rough_addition_to_the_shifts_beside_the_defect_if_it_were_alone,_with_no_background_or_free_carriers,_as_a_point_charge_in_the_film's_calculated_static_permittivity_eV": -0.24, "mean_seconds_for_one_hole_on_16_vCPUs,_with_the_last_two_starting_from_r²SCAN's_orbitals": {"the start in PBEsol": 151, "r²SCAN": 239, "LAK": 385, "HSE06": 1828}, "run_times": ["r²SCAN ground state, with core levels and field gradients, in VASP, 2 runs (150 to 151 atoms): 380 to 522 s each on 16 vCPUs (AMD EPYC, Intel Xeon).", "single points with a core hole in r²SCAN, then LAK, then HSE06, in VASP, 3 runs (151 atoms): 2,323 to 2,786 s each on 16 vCPUs (AMD EPYC, Intel Xeon).", "LAK ground state, with core levels and field gradients, in VASP (151 atoms): 677 s on 16 vCPUs (AMD EPYC).", "HSE06 ground state, with core levels and field gradients, in VASP (151 atoms): 1,815 s on 16 vCPUs (Intel Xeon)."]}